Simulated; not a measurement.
{"formula": "CsRb2Sn2F7", "space_group": "C2/m", "property": "spin–orbit splittings at the band edges", "method": {"name": "r²SCAN with spin–orbit coupling", "program": "dft", "known_error": "In our tests on 11 semiconductors with no atom heavier than tellurium, r²SCAN's split-off energies were typically 5% under the measured ones (in Carrier and Wei, arXiv:cond-mat/0403409), while its gaps are usually too narrow, and its spin splittings have had only one test against measurement (Sakano et al., arXiv:1205.3005)."}, "notes": ["The bands, and so the gap, were made self-consistent with spin–orbit coupling, with no atom moved.", "The crystal has an inversion, which with time reversal keeps every level twofold, so no band's spins are split.", "Coordinates of k are in the reciprocal axes of the conventional cell.", "The remaining notes are on the crystal's structure and ground state.", "The gap of a halide in r²SCAN is typically 25 to 35% too narrow, by our tests."], "values": {"r²SCAN_gap_without_the_coupling_eV": 3.61, "r²SCAN_gap_with_the_coupling_eV": 3.6, "valence_top_at": "zone-boundary point k = (0, 1, 0)", "conduction_bottom_at": "Γ", "valence_spin_splitting_meV": 0, "valence_spin_splitting_coefficient_α_eV_Å": 0, "conduction_spin_splitting_meV": 0, "conduction_spin_splitting_coefficient_α_eV_Å": 0}, "structure": {"cell": {"a": 6.766, "b": 7.392, "c": 11.339, "beta": 104.57}, "sites": [["Cs", "2a", 0, 0, 0], ["Rb", "4i", 0.1364, 0, 0.3562], ["Sn", "4i", 0.4288, 0, 0.7906], ["F", "2b", 0, 0.5, 0], ["F", "4i", 0.2445, 0, 0.6003], ["F", "8j", 0.2177, 0.1911, 0.8096]], "relaxed_in": "r²SCAN", "starting_structure": "a calculated one from the Alexandria database"}, "ground_state": {"method": "r²SCAN", "program": "dft", "energy_above_hull_meV_per_atom": 57, "magnetic_order": "none"}, "notes_on_the_results": {"notes": ["Without the coupling, neither edge is a threefold level that lies clear of the other bands, so no split-off energy is given."]}, "run_times": {"this_property": ["r²SCAN+SOC single point with band energies (12 atoms, 45 k-points, with a search for the band edges over many further k-points): 16 s on 16 vCPUs (Intel Xeon)."]}}